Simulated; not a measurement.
{"formula": "Bi2GeO5", "space_group": "Cmc2_1", "property": "point defect", "of": {"defect": "Bi on Ge's site"}, "method": {"name": "HSE06 supercell at one k-point, with the atoms relaxed from where r²SCAN left them after a search in PBEsol, and corrected for its size, with r²SCAN's changes of energy in a larger supercell of 144 atoms", "program": "VASP 6.6.1, with our DFT code for the band gap and the permittivities, and pydefect 0.10.1 for the correction", "known_error": "This sort of defect wasn't checked systematically, but donors' levels deeper than 0.1 eV were 0.3 eV from measured ones on average, and anion vacancies' 0.5 eV; it binds localised holes less deeply than our study in r²SCAN, by up to 2 eV in the widest gaps; those tests had no larger supercell and no relaxation in the hybrid."}, "notes": ["Charges from +1 to −1 were calculated, in a supercell of 64 atoms whose images lie 9.9 Å apart. There, at one mean-value k-point, away from Γ, VASP relaxed twelve defect structures with PBEsol, and then, with r²SCAN, the best at each charge that the defect held. A relaxation stops, often at its first step in the second functional, once it is predicted to gain under 4 meV more in the first or 8 meV in the second, and that gain is counted. One that runs out of steps may have up to 50 meV left. The size correction (after Kumagai and Oba) uses a static permittivity of 21 to 41 by axis.", "Only the nearest neighbours are listed, so longer bonds may be left out.", "The remaining notes are on the crystal's structure and ground state.", "With spin–orbit coupling a gap in r²SCAN is usually too narrow, so it needn't be nearer the real one than the gap without."], "caution": "Some of these results are doubtful; see the notes after them.", "values": {"host_band_gap_eV": 3.79, "stable_charges": [1, 0, -1], "transition_levels": [{"charges": "+1/0", "above_valence_band_eV": 1.02, "below_conduction_band_eV": 2.78}, {"charges": "0/-1", "above_valence_band_eV": 1.17, "below_conduction_band_eV": 2.62}], "capture_of_a_carrier": {"charge_before": 0, "captures": "electron", "zero_phonon_line_eV": 2.62, "relaxation_energy_eV": 1.42, "mean_phonon_energy_meV": 46, "huang_rhys_factor": null, "classical_barrier_to_nonradiative_capture_eV": 0.25, "emission_peak_if_radiative_eV": 1.2, "emission_width_at_300_K_eV": 0.71}}, "structure": {"cell": {"a": 15.722, "b": 5.519, "c": 5.401}, "sites": [["Bi", "8b", 0.1684, 0.2193, 0], ["Ge", "4a", 0, 0.3138, 0.4578], ["O", "4a", 0, 0.4163, 0.7719], ["O", "8b", 0.0959, 0.1682, 0.4065], ["O", "8b", 0.2481, 0.0146, 0.7236]], "relaxed_in": "r²SCAN", "starting_structure": "a calculated one from the Materials Project"}, "ground_state": {"method": "r²SCAN", "program": "our DFT code", "energy_above_hull_meV_per_atom": 9, "magnetic_order": "none"}, "notes_on_the_results": {"notes": ["VASP then relaxed the perfect cell and four of the defect's structures in HSE06, on the same lattice. The perfect cell's atoms moved by up to 0.02 Å, which gained 0.08 eV, and the defect's structures were given the same moves beforehand. The valence-band top is the perfect cell's highest level, moved by r²SCAN's step from its k-point to the true top. The gap of 3.79 eV is HSE06's by our DFT code on r²SCAN's structure, plus the 0.03 eV by which relaxing widened it at the cell's k-point. These values leave out spin–orbit coupling, which narrows the ground state's gap by 0.27 eV.", "With r²SCAN, VASP also relaxed the states that are stable or nearly so in a larger supercell, of 144 atoms whose images lie 12.6 Å apart, and corrected them likewise. That changed their energies by −0.03 eV at +1, −0.02 eV at 0 and −0.01 eV at −1. HSE06 wasn't run in that cell, and its energies at those charges are given the same changes.", "As the Fermi level rises through the gap, the defect's charge goes from +1 to 0, then −1. (+1/0) lies 1.02 eV above the valence-band top and 2.78 eV below the conduction-band bottom. (0/−1) lies 1.17 eV above the valence-band top and 2.62 eV below the conduction-band bottom.", "Counting from the valence-band top, the study from r²SCAN's energies, in HSE06's gap of 3.76 eV on r²SCAN's structure, has (+1/0) unsettled at 0.88 eV; (0/−1) at 1.26 eV. That study's energy at a charge of 0 isn't plain r²SCAN's, whose self-interaction tends to spread a carrier. The trapped hole's energy is taken from its orbital, as calculated in the same structure without that carrier.", "At a charge of +1, it has 4 O at 1.95 to 2.03 Å, where Ge had 4 O at 1.72 to 1.79 Å. At a charge of 0, with one unpaired electron and 76% of the atoms' spin on two O, it has 4 O at 2.08 to 2.12 Å, where Ge had 4 O at 1.72 to 1.79 Å, and lies 0.4 Å off the site. At a charge of −1, it has 3 O at 2.05 to 2.12 Å, where Ge had 4 O at 1.72 to 1.79 Å (of which 1 O is now 2.76 Å away), and lies 0.4 Å off the site, and one O atom has moved 1.4 Å away from the defect's site.", "The defect's own relaxation in HSE06 gained 0.04 eV at +1, 0.02 eV at 0 and 0.03 eV at −1. With self-interaction taken out, the study in r²SCAN traps a hole 1.26 eV from the valence-band top, at a charge of 0. Methods can differ by half an eV or more on such a carrier, even on one structure.", "At a charge of 0 the defect can capture an electron from the conduction-band bottom, which frees 2.62 eV. The atoms then move, by 13.3 amu^½ Å in mass-weighted distance, and give 1.42 eV to phonons, so the emission peaks at 1.20 eV. Of that relaxation, 0.36 eV is the correction for the cell's size, mostly for the ions' polarisation beyond it. The motion and its forces are only those within the cell. By the forces that set off that motion, the phonons' mean energy is 46 meV, and so the Huang–Rhys factor is 31. That makes the band 0.60 eV wide at half its height in the cold, and 0.71 eV at 300 K. The two states' parabolas cross 0.25 eV up, which is the classical barrier to capture without light. Any error in HSE06's gap passes into these energies. Stiff modes rule the phonons' mean energy, and far softer ones the atoms' motion, so that Huang–Rhys factor can't be trusted. In our one test, HSE06 put the emission of C in GaN 0.6 eV too low.", "The charge 0 is stable by only 0.07 eV, which is within this method's error, so it may not be stable at all. In such a compound of Bi, HSE06's gap may be too wide as well as too narrow, and the levels' depths err with it.", "The remaining notes are on the crystal's structure and ground state.", "Learned potentials relaxed some other structures of this formula and put them higher, and DFT didn't calculate them, so one may still be lower.", "Without spin–orbit coupling, a wide gap in r²SCAN of an oxide of Bi is typically within about 10% of the measured edge of absorption."]}, "run_times": {"this_property": ["Our DFT code, r²SCAN single point (16 atoms, 36 k-points): 23 s on 4 vCPUs (Intel Xeon).", "Our DFT code, HSE06 single point with band energies (16 atoms, 24 k-points, bands at 2 k-points): 41 s on 16 vCPUs (AMD EPYC).", "Our DFT code, r²SCAN single point with band energies (16 atoms, 100 k-points, bands at 4 k-points): 21 s on 4 vCPUs (AMD EPYC).", "Our DFT code, r²SCAN DFPT Γ-point phonons, permittivity and Born charges with their ground state (16 atoms, 36 k-points, further k-points of its own for the field's response): 37 s on 16 vCPUs (AMD EPYC).", "Our DFT code, r²SCAN DFPT Γ-point phonons with their ground state (16 atoms, 200 k-points): 93 s on 16 vCPUs (AMD EPYC).", "pydefect, finite-size charge corrections, 27 runs: 2 to 3 s each on 4 vCPUs (AMD EPYC), summing to 59 s.", "Its runs, timed or not, include those on the perfect crystal, and the semilocal search for the defect's structures."]}}